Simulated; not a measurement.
{"formula": "Hf2CoPd", "space_group": "C2/m", "property": "a calculation that gave no result", "of": {"calculation": "the spins' linear response", "settings": {"transition": "Néel", "functional": "r2SCAN"}}, "method": {"name": "the spins' linear response, for the crystal as relaxed in r²SCAN", "program": "dft"}, "notes": ["The remaining notes are on the crystal's structure and ground state.", "r²SCAN puts the magnetic metals Cr, Fe and Co too low in energy beside many of their compounds, so one that has been made can seem unstable, most of all where that element is among its competing phases.", "r²SCAN can give a metal moments that are too large, or that the real one lacks, and can choose the wrong order."], "structure": {"cell": {"a": 13.02, "b": 3.167, "c": 8.647, "beta": 130.12}, "sites": [["Hf", "4i", 0.1332, 0, 0.2408], ["Hf", "4i", 0.1485, 0, 0.7891], ["Co", "4i", 0.4124, 0, 0.0367], ["Pd", "4i", 0.4097, 0, 0.5387]], "relaxed_in": "r²SCAN", "starting_structure": "a calculated one from the Open Quantum Materials Database"}, "ground_state": {"method": "r²SCAN", "program": "dft", "energy_above_hull_meV_per_atom": 18, "magnetic_order": "antiferromagnetic"}, "notes_on_the_results": {"notes": ["The calculation in r²SCAN gave no ordering temperature. The response couldn't be completed, as happens where a moment dies on the finer mesh or the state is unstable, so there are no values."]}, "run_times": {"this_calculation": ["r²SCAN single point (8 atoms, 120 k-points, spin-polarised, light settings): 24 s on 4 vCPUs (AMD EPYC).", "r²SCAN single point with exchange couplings, stopped by an error (8 atoms, 648 k-points, spin-polarised): 5.7 min on 16 vCPUs (AMD EPYC).", "Together these used 93 vCPU-minutes."]}}